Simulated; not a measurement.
{"formula": "KNa3Al4Si4O16", "space_group": "P6_3", "property": "refractive index and optical absorption", "method": {"name": "r²SCAN by independent particles, moved to HSE06's gap, without excitons, local fields, phonons or spin–orbit coupling", "program": "dft", "known_error": "In our tests on 54 crystals with direct gaps over 1.2 eV, it missed the refractive index measured below the gap by 3% on average, while Abbe numbers were about a quarter too high, and absorption near the edge was often only half the measured."}, "notes": ["The onsets share the error of HSE06's gap. In our tests on 19 crystals other than halides to which it gave over 6 eV, HSE06 missed the measured gap, mostly an edge of absorption, by 0.65 eV on average, and was usually too narrow.", "The remaining notes are on the crystal's structure and ground state.", "The gap in r²SCAN is typically 20 to 30% too narrow, by our tests."], "structure": {"cell": {"a": 9.956, "c": 8.391}, "sites": [["K", "2a", 0, 0, 0.0027], ["Na", "6c", 0.0046, 0.4472, 0.4961], ["Al", "2b", "1/3", "2/3", 0.2979], ["Al", "6c", 0.0881, 0.3313, 0.8092], ["Si", "2b", "1/3", "2/3", 0.6951], ["Si", "6c", 0.0888, 0.3322, 0.1806], ["O", "2b", "1/3", "2/3", 0.5034], ["O", "6c", 0.0149, 0.309, 0.0029], ["O", "6c", 0.0443, 0.7794, 0.8066], ["O", "6c", 0.0617, 0.7772, 0.1752], ["O", "6c", 0.1575, 0.5112, 0.2335], ["O", "6c", 0.1687, 0.5256, 0.7578]], "relaxed_in": "r²SCAN", "starting_structure": "a calculated one from the Materials Project"}, "values": {"refractive_index_at_long_wavelengths": 1.53, "electronic_permittivity": 2.34, "refractive_index_at_589_nm": 1.54, "birefringence_at_long_wavelengths": 0.002, "birefringence_at_589_nm": 0.002, "abbe_number": 76, "onset_of_direct_absorption_at_1_per_μm_eV": 7.61, "onset_above_band_gap_eV": 1.15, "onset_of_direct_absorption_at_10_per_μm_eV": 8.06, "direct_absorption_at_589_nm_per_μm": 0, "efficiency_of_an_ideal_solar_cell_0.5_μm_thick_by_direct_absorption_percent": 0.0}, "measured": ["Measured: refractive index 1.534 (nepheline, at 589 nm, least principal value).", "Measured: refractive index 1.533 (nepheline, at 589 nm, along c).", "Measured: size of the birefringence 0.004 (nepheline, at 589 nm)."], "ground_state": {"method": "r²SCAN", "program": "dft", "energy_above_hull_meV_per_atom": 0, "magnetic_order": "none"}, "notes_on_the_results": {"notes": ["Every transition is moved up by 1.10 eV, which makes the least direct gap 6.47 eV, as in HSE06. That is also its band gap, to within 0.02 eV.", "The transition across r²SCAN's least direct gap, at Γ, is forbidden or nearly so: its Kane energy 2|p|²/m is under 0.01 eV. The first transition at that point whose mean Kane energy is 1 eV or more lies 1.16 eV higher.", "Direct absorption that is under 1 per μm, but can still matter in a thick piece, begins at the least direct gap of 6.47 eV.", "Some polarisation reaches 1 per μm at 7.56 eV, and at 7.70 eV all of them do, a spread of 0.14 eV. By axis, it is first reached at 7.56 eV across c and 7.70 eV along c.", "Up to 13 eV, the mean ε₂, smoothed by 0.1 eV, has a peak of 2.4 at 11.3 eV."]}, "run_times": {"this_property": ["HSE06 single point with band energies (56 atoms, 12 k-points, bands at 4 k-points): 95 s on 16 vCPUs (AMD EPYC).", "r²SCAN single point with independent-particle optics (56 atoms, 36 k-points, 318 bands, k·p interpolation between the k-points): 63 s on 16 vCPUs (AMD EPYC).", "r²SCAN single point with independent-particle optics (56 atoms, 36 k-points, 1 k-point for the optics, 101 empty bands): 46 s on 16 vCPUs (AMD EPYC).", "Together these used 54 vCPU-minutes."]}}